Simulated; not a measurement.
{"formula": "TiNbPt6", "space_group": "P4/mmm", "property": "magnetic ground state among collinear orders", "method": {"name": "r²SCAN", "program": "dft", "known_error": "On metals with no moment on V to Ni or in an f shell in our tests, it told rightly whether a magnet has a net moment or is an antiferromagnet in 4 of 7, gave moments to 7 of 18 that have no magnetic order, and made weak magnets' moments several times too large. Its competing phases and elements may have used any of our builds. Put on one zero, their energies agreed within 0.13 meV per atom in nine of ten, but about one magnetic run in fifty ended in another state."}, "notes": ["The moments are spins alone, and a site's is that within a sphere whose radius is about 0.4 of its atom's shortest bond.", "The values with spin–orbit coupling rest on a further run, with no atom moved and the spins started along c. All the others leave it out."], "caution": "Some of these results are doubtful; see the notes after them.", "structure": {"cell": {"a": 3.948, "c": 7.901}, "sites": [["Ti", "1a", 0, 0, 0], ["Nb", "1b", 0, 0, 0.5], ["Pt", "1c", 0.5, 0.5, 0], ["Pt", "1d", 0.5, 0.5, 0.5], ["Pt", "4i", 0, 0.5, 0.2483]], "relaxed_in": "r²SCAN", "starting_structure": "a calculated one from the Alexandria database"}, "values": {"magnetic_order": "antiferromagnetic", "kind_of_order_is_decided_in_this_method": false, "net_moment_μB_per_formula_unit": 0.0, "site_moments_μB": {"Ti": [0.36, -0.36], "Nb": [0.31, -0.31]}, "with_spin_orbit": {"sizes_of_spin_moments_μB": {"Ti": 0.35, "Nb": 0.28}}, "without_it_on_the_same_k_points": {"sizes_of_spin_moments_μB": {"Ti": 0.36, "Nb": 0.31}}, "list_of_orders": [{"order": "the ground state's order (spins opposed in all of the Ti–Ti pairs at 3.95 Å)", "energy_meV_per_magnetic_atom": -2.0}, {"order": "parallel spins", "energy_meV_per_magnetic_atom": 0}, {"order": "spins opposed in half of the Ti–Ti pairs at 3.95 Å (0.1 μB on Nb)", "energy_meV_per_magnetic_atom": 2.6}, {"order": "no moments", "energy_meV_per_magnetic_atom": 5.2}]}, "ground_state": {"method": "r²SCAN", "program": "dft", "energy_above_hull_meV_per_atom": 80}, "notes_on_the_results": {"notes": ["By their coarse meshes of k-points, the list's energies can be several meV off.", "The magnetic order is undecided, since the lowest states are too close to rank with confidence. One of them has a net moment of 0.8 μB per formula unit, and the values are for another. Spins are opposed in all of the Nb–Nb pairs at 3.95 Å and in all of the Ti–Ti pairs at 3.95 Å. The spins form alternating (112) layers, 2.3 Å apart. DFT often gives a metal weak moments that the real one lacks, so this one's may not be real.", "This is the lowest state found from ten collinear starts. The list's distances and energies, per Ti or Nb atom, are from rougher runs with fewer k-points, on the structure relaxed from parallel spins. With the full k-points, and relaxed only where that promised a gain, this state lies 2.1 meV per Ti or Nb atom below parallel spins. Relaxing this order promised next to no gain, so its structure is the one to which the parallel start relaxed."]}}